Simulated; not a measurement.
{"formula": "Sr3Ag2Sc2O5S2", "space_group": "I4/mmm", "property": "band gap", "method": {"name": "HSE06, without phonons or spin–orbit coupling, but for the values that name the coupling", "program": "dft", "known_error": "In our tests on 80 compounds of Cu or Ag, HSE06 missed the measured gap by 0.35 eV on average, and was usually too narrow."}, "values": {"band_gap_eV": 2.52, "gap_type": "direct", "valence_top_at": "Γ", "conduction_bottom_at": "Γ", "least_direct_gap_eV": 2.52, "band_gap_with_spin_orbit_eV": 2.51}, "structure": {"cell": {"a": 4.109, "c": 27.168}, "sites": [["Ag", "4d", 0, 0.5, 0.25], ["Sr", "2a", 0, 0, 0], ["Sr", "4e", 0, 0, 0.1368], ["Sc", "4e", 0, 0, 0.4275], ["O", "2b", 0, 0, 0.5], ["O", "8g", 0, 0.5, 0.0816], ["S", "4e", 0, 0, 0.3136]], "relaxed_in": "r²SCAN", "starting_structure": "a calculated one from the Open Quantum Materials Database"}, "ground_state": {"method": "r²SCAN", "program": "dft", "energy_above_hull_meV_per_atom": 60, "band_gap_eV": 1.88, "magnetic_order": "none"}, "notes_on_the_results": {"notes": ["The gap with spin–orbit coupling is HSE06's, less the 0.01 eV that the coupling takes from the gap in r²SCAN on this structure."]}, "run_times": {"this_property": ["HSE06 single point with band energies (14 atoms, 49 k-points, bands at 2 k-points): 22 s on 16 vCPUs (AMD EPYC).", "r²SCAN+SOC single point with band energies (14 atoms, 49 k-points, with a search for the band edges over many further k-points): 19 s on 16 vCPUs (AMD EPYC).", "Together these used 11 vCPU-minutes.", "Of these, the runs added for a study of the band edges with spin–orbit coupling (methods run: r²SCAN+SOC) used 5.1 vCPU-minutes.", "A calculation may also rest on runs that weren't added for it."]}}